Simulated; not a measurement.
{"formula": "Rb3Cu2NiF9", "space_group": "C2", "property": "relaxed structure and formation energy", "method": {"name": "r²SCAN+U (U = 3 eV on Cu and 2.4 eV on Ni)", "program": "dft", "known_error": "On oxides, oxysalts and halides of mono- and divalent Cu in our tests, each left out of the fit of its elements' energies, it missed measured formation enthalpies by 0.02 eV per atom on average. Its competing phases and elements may have used any of our builds. Put on one zero, their energies agreed within 0.13 meV per atom in nine of ten, but about one magnetic run in fifty ended in another state."}, "notes": ["A learned potential took the relaxation's first steps, and DFT finished it. No distortion of lower symmetry was looked for, except any that an order of spins or orbitals brings, so the crystal may be unstable against one.", "The hull is built from a list of measured and predicted phases of these elements, in the same method. Most of those were relaxed by a learned potential and then loosely by DFT, which in a few left the potential's cell as it was.", "The energies of the metals with a U, and of O₂, F₂ and Cl₂, each have a shift that is fitted to measured formation enthalpies.", "In our tests on fluorides of Cr and Co, the method favoured the metal's higher valence by about 0.2 eV per metal atom, which bears on the energy above the hull.", "A label such as Rb1 counts that element's sites, in the structure's order.", "The formation energy is relative to bcc Rb, Cu's fitted energy, Ni's fitted energy and F₂'s fitted energy.", "Our list of phases has no other structure of this formula, so none was compared.", "Its gap is called direct or indirect in the zone of the magnetic cell, which is twice as large as the crystal's primitive cell and folds its bands.", "In our tests on five chlorides and bromides, the gap in r²SCAN with a U was up to 1.5 eV too narrow. We have tested no fluoride, whose gap may be several eV too narrow.", "r²SCAN+U can choose the wrong magnetic order, or give one to a crystal that really has none.", "Where Cu is beyond divalent, the gap and the moments can be false: r²SCAN with a U gave both to LaCuO₃, whose films are paramagnetic metals (Wang et al., arXiv:2504.07369, 2025).", "With a U, an order of the d orbitals can distort a crystal far more than it really does."], "caution": "Some of these results are doubtful; see the notes after them.", "structure": {"cell": {"a": 9.929, "b": 5.861, "c": 7.121, "beta": 91.75}, "sites": [["Rb", "2a", 0, 0, 0], ["Rb", "4c", 0.1679, 0.5136, 0.6685], ["Cu", "4c", 0.1634, 0.5044, 0.172], ["Ni", "2b", 0, 0.0186, 0.5], ["F", "2a", 0, 0.4908, 0], ["F", "4c", 0.0775, 0.7813, 0.3399], ["F", "4c", 0.0843, 0.2731, 0.3309], ["F", "4c", 0.1707, 0.0153, 0.6645], ["F", "4c", 0.2412, 0.7221, 0.0128]], "relaxed_in": "r²SCAN+U (U = 3 eV on Cu and 2.4 eV on Ni)", "before_relaxation": {"source": "a calculated one from the Alexandria database", "space_group": "P-3m1", "cell": {"a": 5.859, "c": 7.176}, "sites": [["Rb", "1a", 0, 0, 0], ["Rb", "2d", "1/3", "2/3", 0.336], ["Cu", "2d", "1/3", "2/3", 0.836], ["Ni", "1b", 0, 0, 0.5], ["F", "3e", 0.5, 0, 0], ["F", "6i", 0.1659, 0.8341, 0.6671]]}}, "values": {"formation_energy_eV_per_atom": -2.473, "energy_above_hull_meV_per_atom": 13, "band_gap_eV": 2.44, "gap_is_direct": false, "least_direct_gap_eV": 2.55, "density_g_per_cm3": 4.92, "volume_Å3_per_atom": 13.81, "magnetic_order": "antiferromagnetic", "kind_of_order_is_decided_in_this_method": true, "net_moment_μB_per_formula_unit": 0.0, "dimensions_of_bonding": 3, "is_polar": true, "nearest_neighbours_Å": {"Cu–F": 1.89, "Ni–F": 1.97, "Rb–F": 2.82}, "neighbours": {"Rb1 and Rb2": "12 F at 2.82 to 2.98 Å [RbF₁₂ cuboctahedron]", "Cu": "6 F at 1.89 to 2.33 Å [CuF₆ octahedron, uneven bonds]", "Ni": "6 F (2 at 1.97, 2 at 2.03 and 2 at 2.11 Å) [NiF₆ octahedron]", "F1": "2 Cu at 2.00 Å (175° apart) and 4 Rb (1 at 2.88, 2 at 2.93 and 1 at 2.98 Å)", "F2 and F4": "1 Ni at 1.97 to 2.03 Å, 1 Cu at 1.99 to 2.20 Å (Ni–F–Cu 177 to 179°) and 4 Rb at 2.83 to 2.97 Å", "F3": "1 Cu at 1.95 Å, 1 Ni at 2.11 Å (Cu–F–Ni 179°) and 4 Rb (1 at 2.87, 2 at 2.89 and 1 at 2.95 Å)", "F5": "2 Cu at 1.89 and 2.33 Å (177° apart) and 4 Rb at 2.82 to 2.96 Å"}, "shortest_distances_of_other_pairs_Å": {"Rb–Cu": 3.5, "Rb–Ni": 3.54, "Rb–Rb": 4.0}, "lowest_mixture_of_other_formulas": [{"formula": "RbCuF3", "space_group": "I4/mcm", "share_of_atoms": 0.667, "formation_energy_eV_per_atom": -2.406, "structure_is_from": "the Materials Project"}, {"formula": "RbNiF3", "space_group": "P6_3/mmc", "share_of_atoms": 0.333, "formation_energy_eV_per_atom": -2.647, "structure_is_from": "the Materials Project"}], "energy_above_that_mixture_meV_per_atom": 13}, "notes_on_the_results": {"notes": ["The crystal's relaxation began in space group P-3m1 with 15 atoms in the primitive cell, and didn't keep that symmetry.", "Through its 6 F, Cu shares corners with 3 Cu (Cu–F–Cu 175 to 177°) and 3 Ni. Through its 6 F, Ni shares corners with 6 Cu. That count leaves out Rb.", "Occupations of the d shells' natural orbitals, out of 1 for each spin, with U = 3 eV on Cu and 2.4 eV on Ni: Cu, majority 1.00 × 3, 0.99 × 2 and minority 1.00 × 3, 0.99, 0.22; Ni, majority 1.00 × 3, 0.99 × 2 and minority 1.00 × 3, 0.11, 0.10.", "The electrons with a U may settle in several states, and this is the lowest that a search found in this cell. The orbitals with a U have less symmetry than the starting structure, and the atoms were free to follow."]}, "run_times": {"relaxation_and_ground_state": ["The learned potential PET-OMat, first guess at the structure, which DFT may not use (15 atoms): 11 s on 4 vCPUs (Intel Xeon).", "r²SCAN+U single point, 17 runs: from 16 s (15 atoms, 48 k-points, light settings) to 75 s (15 atoms, 48 k-points, spin-polarised, light settings) on 4 vCPUs (Intel Xeon), summing to 13 min.", "r²SCAN+U single point, 11 runs (spin-polarised): from 15 s (30 atoms, 25 k-points, light settings) to 44 s (30 atoms, 96 k-points) on 16 vCPUs (Intel Xeon), summing to 4.8 min.", "r²SCAN+U search for the lowest filling of the orbitals, 3 runs (spin-polarised, light settings): from 50 s to 7.2 min (both of those: 15 atoms, 18 k-points) on 4 vCPUs (Intel Xeon), summing to 9.1 min.", "r²SCAN+U relaxation, 4 runs (spin-polarised): from 19 s (15 atoms, 48 k-points, 5 steps) to 64 s (30 atoms, 24 k-points, 6 steps) on 16 vCPUs (Intel Xeon), summing to 2.2 min.", "r²SCAN+U single point with band energies, 2 runs (30 atoms, 96 k-points, spin-polarised): 71 s (bands at 51 k-points) and 95 s (bands at 55 k-points) on 16 vCPUs (Intel Xeon).", "Together these used 4.1 vCPU-hours."]}}